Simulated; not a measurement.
{"film": "Ni2Si", "face": "δ-Ni₂Si(100)", "precursor": "Ni(dmap)2", "co_reactants": ["SiH4"], "abbreviations": {"Hdmap": "1-dimethylamino-2-propanol, C5H13NO", "dmap": "1-dimethylamino-2-propoxide, C5H12NO"}, "about": "A calculated cycle of thermal atomic layer deposition (ALD), in growth on one face of the film itself, so it says nothing of nucleation on another material. Its values are calculated, and use a measurement only where they say so. The precursor and the process may never have been tried, and volatility wasn't calculated. * marks an adsorbed species, (g) a gas and (s) a solid. Formulas show which atoms are joined, and no multiple bonds.", "caveat": "In rev-vdW-DF2's tests of this slab with Cl, CO and an adatom, a finer k-mesh than the energies' moved an energy of adsorption by up to 0.007 eV (0.5%), a wider cell (where the site was the same) by 0.009 eV (0.7%), and more held layers by 0.07 eV (5.0%), where the percentages are of those energies' mean size. The film is taken to be this form of the crystal, though it may grow in another, or be amorphous.", "series": ["Thermal ALD on δ-Ni₂Si(100) with SiH4, in which the metal's precursor changes", "Thermal ALD on δ-Ni₂Si(100) from Ni(dmap)2, in which the co-reactant changes", "Thermal ALD from Ni(dmap)2 and SiH4, in which the film or its face changes"], "conditions": "Ni(dmap)2 at 10 Pa for 2 s, then SiH4 at 100 Pa for 10 s, each followed by 5 s in vacuum.", "method": {"slab": "The slab was cut from the crystal at rev-vdW-DF2's lattice (a = 5.016, b = 3.715, c = 7.040 Å), and is 6.9 Å thick, with its lowest 44% of atoms held and Ni outermost. In rev-vdW-DF2 it had the lowest surface energy, by only 1 to 3%, of 57 endings of 9 low-index faces that aren't polar, each in its smallest cell, at chemical potentials midway between those of the film's equilibria with its two neighbouring solids.", "dft": "Plane-wave PAW DFT in our DFT code. Each adsorbed fragment and each step was calculated alone on a slab about 11 to 14 Å wide. Learned potentials proposed poses and paths, and rev-vdW-DF2 gave the structures and the adsorbates' harmonic vibrations. r²SCAN+rVV10, optB88-vdW and RPBE are single points on those. optB88-vdW is close kin to rev-vdW-DF2, so their agreement shows little. RPBE has no dispersion, and can leave a molecule unbound on those structures, which acts as a false barrier to its landing, so its kinetics means little for bulky precursors.", "network": "The steps were listed by rule: the loss of each ligand, the scissions of small fragments, chosen transfers of H and of ligands, and the ways to volatile products. A step outside that list may be faster. A metal complex or silane that any of our cycles doses is taken only in the pose in which it lands, even where a step makes it on the face. Some have a form that is lower by 0.2 to about 2 eV, so such a step can be far too slow. A larger ligand breaks down only by the one or two routes that a rough search with the learned potential PET-MAD found easiest, and takes H in one order. That choice matters: for one Ru precursor, adding other cycles' carbon fragments cut the growth 7 to 600 times, and the precursor's own deposition thousands of times.", "rates": "Harmonic transition-state theory, on the adsorbates' own modes less a saddle's lowest, with those under 50 cm⁻¹ raised to that, and ideal gases with their full entropy. There's no tunnelling, and equivalent paths count once. Diffusion and a molecule's landing in its adsorbed state are assumed to have no barrier. An atom joins or leaves a solid, with no barrier, as a bare adatom. On a flat face a lone one usually lies well above the solid, so the last ligand may leave more easily at a real step or island. A metal atom can also do so with one of the face's O, as at a kink, and in a further run with one halogen. Either can give etching, which may or may not be real. Where DFT's layers of a compound film's own elements, or of Al or Zn, gather into islands, atoms also pass straight between those and the solids, which can speed etching as well as growth, though a step's values are a lone adatom's. Other atoms first have to leave theirs.", "simulation": "Our own mean-field rate equations, with 15 sites a nm² and nothing fitted to measurements, ran from the clean face for up to 100 cycles. Residues can go on building up for thousands, so even a growth that isn't marked as still changing may later fall, or stop. By-products never return, one with a metal, Si or B but no C or H leaves no faster than its vapour pressure in that functional allows (where it isn't also a reactant, and the calculated solids and 100 Pa of O2 can make it up; RPBE's is often many powers of ten above the others', and can give false etching), and the face keeps its structure. In a cycle, residues stay on top and block the face, and a solid that their chemical potentials favour is only noted. The precursor was also run by itself, on the steps that all its cycles on this face share, and once more with its metal's carbides, nitrides, oxides and phosphides free to grow and one atomic layer of the film within reach. Any carbon of its own can also become graphite, with no barrier, in a third such run, and in no other. In those three its own O, and its N except on a nitride, are crowded as its other fragments are. No other solid has a surface of its own, so the model can miss the growth of an oxide that ends a real window. The cycles ended sooner only where they repeated exactly, or were very slow to integrate. Any others are marked as still changing if their deposit varied by over 5% plus 0.005 atoms a nm² in the last 30, unless they swing. A swing's mean can depend on the time steps. The metal and each calculated compound of the film's two elements can grow, with no barrier to nucleation or to mixing, though a bare metal atom reaches a compound only through its pure solid, and one atomic layer of the earlier film can react in each cycle, or in the whole of a reactant's run by itself. Many windows rest on that depth. Si or B that nothing takes up stays adsorbed, so its dose limits itself by assumption. Bare foreign adatoms that are under 1e-20 a site name no solid, unless the face also holds islands of them, or bare carbon chains.", "crowding": "A fragment's binding weakens as in DFT's layers of it, or of one with the same two or more atoms other than H, and steeply beyond the densest, which a small cell can make too sharp for a large ligand. Any other, and NH3, is raised by the layer's spreading pressure times its van der Waals footprint, and if it's volatile by at most its binding. Any attraction in DFT's layers is left out, unless single atoms gather into islands. A gas with a calculated vapour pressure counts as volatile above 1e-4 Pa, a sharp switch that can itself start or stop the growth. Only this cycle's own layers lend their curves, so another cycle on this face may crowd the same fragment differently. A molecule that may lie on top of the layer takes almost no room, so one that evaporates slowly can pile up past a layer. A metal complex's saddle is raised as its reactants are, and any other by the mean of its two sides. There are no hydrogen bonds between unlike species, so NH3 and H2O are hindered too much. In 5678 of our rev-vdW-DF2 calculations of a fragment or a saddle in a layer of another, made after this rule was chosen, the mean rise was 0.52 eV, and 0.80 eV by this rule, whose mean error was 0.50 eV (77% of the rises' mean size). 40% of those layers were of O, CO, Cl or F, and 75% on pure metals. A full layer can jam, since a step's products need their whole size in it, which can give a false lack of growth. Growth can be very sensitive to those sizes: making one residue 7% smaller cut one cycle's a hundredfold, and giving fragments that differ only in H their own sizes, in place of one, moved some onsets by over 200 K, in several functionals alike. The model also assumes that H crowds only H, that bare metal atoms crowd only each other, that a co-reactant's own O, N, halogen, Si, B, Al or Zn species crowd only each other (but for O beside a halide or oxide precursor), and that all the rest crowd each other. In DFT's layers those groups do crowd each other. The assumption stands in for a real layer's defects and for reactions on top of it, so the groups' amounts can add up to more than a real face holds. One further run has a single group. Where a layer was calculated in two cells, and its lone fragment binds more strongly in the wider one than in the narrower, that gain is left out, as is any smaller repulsion."}, "checks_against_measurements": ["This model missed our pass mark against published processes (70% of each outcome right, and temperatures within 50 K, better than guessing their median and 75% in order). So did an earlier version, whose cases guided its changes. It ran at its own doses, on flat faces, and is fitted to no case, but wasn't built blind to any. Growth counted, self-limited or not, at any temperature that the paper tried, unless one foreign solid stayed favoured. The figures are rev-vdW-DF2's. Its new cases are too few for a pass. Of 6 processes that grew the metal, it grew it in 3, but all of those are just old cases with one more dose. In 6 that grew an oxide or a nitride, it grew no metal, but nothing else either. For 7 precursors, its temperatures of decomposition were a mean 219 K from the published ones (42% of the absolute temperature; +162 K with its sign), or 120 K (23%; +40 K) if their carbon can become graphite, against 85 K for guessing their median. Many of the published ones are only upper bounds, and one is disputed. On the old cases, which are no test of the changes, it grew the metal in 19 of the 24 that did (RPBE in 4, and rev-vdW-DF2 in 2 if every adsorbate crowds every other), and wrongly in 3 of the 11 that didn't. It was off by 78 K (16%; +58 K) in 18 lowest reported temperatures of growth, against 47 K for guessing, and by 267 K (50%; +255 K) in 8 of decomposition, or 126 K (24%; +37 K) with graphite, against 86 K. Temperatures outside 50 to 650 °C count as those ends, and without graphite 9 of the 15 precursors didn't decompose below 650 °C. Most of the processes that grew the metal burn the ligands of Ru, Rh or Ir, and none confirms the model's growth from a chloride, or of a silicide or an aluminide.", "Against the tabulated enthalpies of 26 whole reactions of 12 precursors (halides, carbonyls and RuO₄), for each molecule of precursor, the mean absolute error was 1.57 eV (47% of the mean size) in rev-vdW-DF2, 1.59 (47%) in r²SCAN+rVV10, 1.94 (57%) in optB88-vdW and 1.76 (52%) in RPBE. Every one was too far uphill in every method, so the methods' spread doesn't show this error. VASP repeated three of them in all but RPBE, and was a further 0.05 to 0.36 eV uphill (2% to 13% of the error). In rev-vdW-DF2, 93 differences between them of over 0.3 eV (5.1 on average) were 15% off, and 95% had the right sign. So rev-vdW-DF2 missed our pass mark (0.5 eV and 15%). For 3 that burn two precursors' ligands, the mean absolute error was 5.53 eV (8.9% of the mean size) in rev-vdW-DF2, 4.46 (7.1%) in r²SCAN+rVV10, 5.67 (9.1%) in optB88-vdW and 4.88 (7.8%) in RPBE. So rev-vdW-DF2 missed our pass mark (the same).", "Against 15 barriers of small molecules on Ru, Rh, Ir and NiAl, derived from measurements (three are those of functionals that match molecular beams, one of them RPBE), the mean absolute error was 0.41 eV (46% of the mean size) in rev-vdW-DF2, 0.50 (55%) in r²SCAN+rVV10, 0.35 (39%) in optB88-vdW and 0.16 (18%) in RPBE. On average rev-vdW-DF2 put the 7 from the gas 0.56 eV (77%) too low, the 5 splittings on the surface 0.29 eV (31%) too low and the 3 recombinations 0.28 eV (22%) too high. In rev-vdW-DF2, 29 differences between them of over 0.2 eV (0.87 on average) were 58% off, and 86% had the right sign. So rev-vdW-DF2 missed our pass mark (0.2 eV and 25%, with differences under 50% off and 85% right in sign). RPBE met it. Trends between faces are barely tested. No measured case had a halogen, a precursor or a large ligand, or was on Mo or a silicide.", "Against 9 binding energies of H, O and small molecules on Ru, Rh and Ir, derived from measurements, the mean absolute error was 0.33 eV (29% of the mean size) in rev-vdW-DF2, 0.49 (43%) in r²SCAN+rVV10, 0.33 (29%) in optB88-vdW and 0.29 (25%) in RPBE. In rev-vdW-DF2, all of them were too strong. RPBE's error is mostly that of NH₃ and two alkanes, which it binds too weakly or not at all. In rev-vdW-DF2, 7 differences between them of over 0.2 eV (0.61 on average) were 25% off, and 100% had the right sign. So rev-vdW-DF2 missed our pass mark (0.2 eV and 25%, with differences under 50% off and 85% right in sign). Trends between faces are barely tested. No measured case had a halogen, a precursor or a large ligand, or was on Mo or a compound."], "this_network": {"fragments": 107, "steps": {"with a saddle": 155, "with no saddle on their lowest proposed path": 2, "with an estimated top": 1}, "layers": 21}, "how_steps_are_given": "Each functional's list is the reaction energy and the barrier (electronic, in eV), and log10 of the rate constant per second at 200, 300 and 400 °C. All are for the bare face, and count from reactants that lie apart, so crowding changes them. A rate is the constant times each reactant's coverage, and a landing's is for one site at its dose's pressure. The bonds and the prefactor are rev-vdW-DF2's, and the prefactor goes with the electronic barrier at 300 °C. The lists of fastest steps rank only scissions, chosen transfers and desorption, and not additions or most other reverse steps, which may be faster.", "cycle": {"simulation": "rev-vdW-DF2's at 400 °C", "outcome": "self-limited growth, off the film's composition, with solid C favoured", "its last cycle's balance for each Ni atom, to two figures, without traces but with side reactions, which an endless supply of gas can make huge": "Ni(dmap)2(g) + 2 SiH4(g) → NiSi2(s) + 1.6 CH3N(CH3)CH2C(CH3)O(g) + 0.57 C2H2(g) + 0.39 HCN(g) + 0.38 CO(g) + 6.3 H2(g)", "route": "One closed route along that cycle's net flows, for one unit of NiSi2. Others run beside it, so its net reaction needn't be the balance.", "net": {"reaction": "Ni(dmap)2(g) + 2 SiH4(g) → NiSi2(s) + 2 CH3N(CH3)CH2C(CH3)O(g) + 5 H2(g)", "electronic energy, and free energy at 200, 300 and 400 °C with each gas at 1 bar, in eV": {"rev-vdW-DF2": [-0.41, -3.69, -4.27, -4.87], "r²SCAN+rVV10": [-0.04, -3.32, -3.9, -4.5], "optB88-vdW": [0.01, -3.26, -3.85, -4.45], "RPBE": [-0.79, -4.06, -4.65, -5.25]}, "agreement": "The functionals agree on the sign at 300 °C, where they differ by up to 0.80 eV, or 19% of its mean size.", "by_other_methods": {"about": "Enthalpy at 298 K, partly from measurement. The gases and the solid's free atoms are in each method, in Gaussians, with rev-vdW-DF2's vibrations. The atoms condense by their elements' measured enthalpies of sublimation (CRC Handbook, 2000), and a compound forms from its elements in rev-vdW-DF2. It has no spin–orbit coupling, whose lowering of a heavy atom would put deposition further downhill. No rate or simulation uses it. Against the tabulated enthalpies of 12 reductions of gaseous halides and oxides by H₂, the mean absolute error was 0.46 eV (20% of the mean size) in ωB97M-V, 0.55 (23%) in ωB97M(2) and 0.35 (15%) in CCSD(T). So ωB97M-V missed our pass mark (0.5 eV and 15%). On the 26 reactions by which the slabs' methods were checked, the mean absolute error was 0.72 eV (21% of the mean size) in ωB97M-V, 0.85 (25%) in ωB97M(2) and 0.32 (9.4%) in CCSD(T). On the 3 that burn ligands, the mean absolute error was 1.68 eV (2.7% of the mean size) in ωB97M-V, 1.68 (2.7%) in ωB97M(2) and 0.32 (2.1%) in CCSD(T) (on the 1 that gave a value). No scored case had Rh or Ir. The double hybrid ωB97M(2) can break down on Ni and Co complexes: it gives 4.0 eV for Ni(CO)4 → Ni + 4 CO, over twice CCSD(T)'s 1.9. No scored case had Co.", "enthalpy_at_25_°C_eV": {"CCSD(T)": -0.17, "ωB97M-V": -0.69, "ωB97M(2)": 0.22}}}, "doses": [{"dose": "Ni(dmap)2", "sum": "Ni(dmap)2(g) + 2 Si* → NiSi2(s) + 2 CH3N(CH3)CH2C(CH3)O(g) + H2(g)", "steps": [{"step": "Ni(dmap)2(g) → Ni(dmap)2*", "rev-vdW-DF2": [-2.64, 0.0, 3.7, 3.7, 3.6], "r²SCAN+rVV10": [-3.05, 0.0, 3.7, 3.7, 3.6], "optB88-vdW": [-2.81, 0.0, 3.7, 3.7, 3.6], "RPBE": [-0.37, 0.0, 1.3, 0.8, 0.5]}, {"step": "Ni(dmap)2* → Ni(dmap)* + dmap*", "note": "Its top is the highest of several saddles.", "rev-vdW-DF2": [-1.8, 0.43, 9.4, 10.1, 10.6], "r²SCAN+rVV10": [-1.67, 0.63, 7.2, 8.3, 9.1], "optB88-vdW": [-1.76, 0.52, 8.4, 9.3, 10.0], "RPBE": [-1.87, 0.52, 8.4, 9.3, 10.0], "bonds_at_the_saddle": "Ni–O 3.12 Å", "log10_prefactor": 13.9}, {"step": "Ni(dmap)* → Ni(CH3N(CH3)CH2C(CH3)O)* + H*", "rev-vdW-DF2": [0.35, 0.81, 6.6, 7.9, 8.8], "r²SCAN+rVV10": [0.28, 0.79, 6.8, 8.1, 8.9], "optB88-vdW": [0.5, 0.89, 5.8, 7.2, 8.2], "RPBE": [0.46, 0.84, 6.3, 7.6, 8.6], "bonds_at_the_saddle": "C–H 1.93 Å", "log10_prefactor": 15.0}, {"step": "Ni(CH3N(CH3)CH2C(CH3)O)* → Ni* + CH3N(CH3)CH2C(CH3)O*", "note": "Its lowest proposed path had no saddle. Any further barrier is the height of a pose on that path over the lowest one.", "rev-vdW-DF2": [0.07, 0.4, 8.3, 9.1, 9.6], "r²SCAN+rVV10": [0.12, 0.49, 7.3, 8.2, 8.9], "optB88-vdW": [0.05, 0.35, 8.8, 9.5, 9.9], "RPBE": [0.02, 0.27, 9.7, 10.2, 10.5], "log10_prefactor": 12.6}, {"step": "dmap* → CH3N(CH3)CH2C(CH3)O* + H*", "rev-vdW-DF2": [0.53, 1.1, 2.9, 4.7, 6.0], "r²SCAN+rVV10": [0.53, 1.14, 2.5, 4.4, 5.8], "optB88-vdW": [0.61, 1.17, 2.2, 4.1, 5.5], "RPBE": [0.43, 1.19, 2.0, 4.0, 5.4], "bonds_at_the_saddle": "C–H 1.65 Å", "log10_prefactor": 14.4}, {"step": "CH3N(CH3)CH2C(CH3)O* → CH3N(CH3)CH2C(CH3)O(g)", "times": "2", "rev-vdW-DF2": [2.02, 2.02, -0.7, 2.9, 5.3], "r²SCAN+rVV10": [2.35, 2.35, -4.2, 0.0, 2.9], "optB88-vdW": [2.06, 2.06, -1.1, 2.5, 5.0], "RPBE": [0.53, 0.53, 13.0, 13.1, 13.1], "log10_prefactor": 20.6}, {"step": "2 H* → H2*", "rev-vdW-DF2": [-0.04, 0.4, 9.3, 10.1, 10.7], "r²SCAN+rVV10": [-0.05, 0.37, 9.7, 10.4, 10.9], "optB88-vdW": [-0.09, 0.4, 9.4, 10.2, 10.7], "RPBE": [-0.01, 0.47, 8.7, 9.6, 10.2], "bonds_at_the_saddle": "H–H 1.59 Å", "log10_prefactor": 13.7}, {"step": "H2* → H2(g)", "rev-vdW-DF2": [0.58, 0.58, 9.0, 9.9, 10.6], "r²SCAN+rVV10": [0.73, 0.73, 7.4, 8.6, 9.5], "optB88-vdW": [0.52, 0.52, 9.7, 10.5, 11.1], "RPBE": [0.37, 0.37, 11.2, 11.7, 12.1], "log10_prefactor": 15.0}, {"step": "Ni* → Ni(s)", "reaction_energy_eV": {"rev-vdW-DF2": -0.06, "r²SCAN+rVV10": -0.2, "optB88-vdW": -0.02, "RPBE": 0.08}}, {"step": "1/2 Ni(s) + Si* → 1/2 NiSi2(s)", "times": "2", "reaction_energy_eV": {"rev-vdW-DF2": -0.05, "r²SCAN+rVV10": -0.16, "optB88-vdW": -0.03, "RPBE": 0.04}}]}, {"dose": "SiH4", "sum": "2 SiH4(g) → 4 H2(g) + 2 Si*", "steps": [{"step": "SiH4(g) → SiH4*", "times": "2", "rev-vdW-DF2": [-1.7, 0.0, 5.2, 5.1, 5.1], "r²SCAN+rVV10": [-2.01, 0.0, 5.2, 5.1, 5.1], "optB88-vdW": [-1.55, 0.0, 5.2, 5.1, 5.1], "RPBE": [-1.1, 0.0, 5.2, 5.1, 5.1]}, {"step": "SiH4* → SiH3* + H*", "times": "2", "rev-vdW-DF2": [-0.44, 0.1, 12.1, 12.2, 12.3], "r²SCAN+rVV10": [-0.53, 0.15, 11.6, 11.8, 12.0], "optB88-vdW": [-0.3, 0.09, 12.2, 12.3, 12.4], "RPBE": [-0.38, 0.02, 13.0, 13.0, 13.0], "bonds_at_the_saddle": "Si–H 2.10 Å", "log10_prefactor": 13.1}, {"step": "SiH3* → SiH2* + H*", "times": "2", "rev-vdW-DF2": [0.37, 0.37, 9.9, 10.5, 11.0], "r²SCAN+rVV10": [0.43, 0.43, 9.4, 10.1, 10.7], "optB88-vdW": [0.39, 0.41, 9.6, 10.3, 10.8], "RPBE": [0.35, 0.37, 9.9, 10.5, 11.0], "bonds_at_the_saddle": "Si–H 2.37 Å", "log10_prefactor": 13.8}, {"step": "SiH2* → SiH* + H*", "times": "2", "rev-vdW-DF2": [0.03, 0.34, 10.3, 10.8, 11.2], "r²SCAN+rVV10": [0.02, 0.41, 9.5, 10.2, 10.7], "optB88-vdW": [0.06, 0.37, 9.9, 10.5, 10.9], "RPBE": [-0.06, 0.3, 10.6, 11.1, 11.5], "bonds_at_the_saddle": "Si–H 2.30 Å", "log10_prefactor": 13.8}, {"step": "SiH* → Si* + H*", "times": "2", "rev-vdW-DF2": [-0.02, 0.22, 11.4, 11.7, 12.0], "r²SCAN+rVV10": [0.17, 0.29, 10.7, 11.1, 11.5], "optB88-vdW": [0.01, 0.29, 10.7, 11.2, 11.5], "RPBE": [-0.05, 0.37, 9.9, 10.5, 10.9], "bonds_at_the_saddle": "Si–H 1.91 Å", "log10_prefactor": 13.7}, {"step": "2 H* → H2*", "times": "4", "values": "as above"}, {"step": "H2* → H2(g)", "times": "4", "values": "as above"}]}]}, "competing_reactions": {"fastest_steps_of_each_reactant_and_ligand": {"Ni(dmap)2*": [{"step": "Ni(dmap)2* → Ni(dmap)* + dmap*", "values": "as above"}, {"step": "Ni(dmap)2* → Ni(CH3N(CH3)CH2C(CH3)O)(dmap)* + H*", "rev-vdW-DF2": [-0.62, 1.15, 2.6, 4.5, 5.8], "r²SCAN+rVV10": [-0.58, 1.13, 2.8, 4.6, 5.9], "optB88-vdW": [-0.43, 1.28, 1.3, 3.4, 4.8], "RPBE": [-0.24, 1.28, 1.3, 3.3, 4.8], "bonds_at_the_saddle": "C–H 1.63 Å", "log10_prefactor": 14.6}, {"step": "Ni(dmap)2* → Ni(CH3N(CH2)CH2CH(CH3)O)(dmap)* + H*", "rev-vdW-DF2": [-0.54, 1.11, 2.4, 4.2, 5.5], "r²SCAN+rVV10": [-0.54, 1.2, 1.4, 3.4, 4.8], "optB88-vdW": [-0.28, 1.19, 1.6, 3.5, 4.9], "RPBE": [0.04, 1.22, 1.2, 3.3, 4.7], "bonds_at_the_saddle": "C–H 1.58 Å", "log10_prefactor": 14.0}, {"step": "Ni(dmap)2* → Ni(dmap)2(g)", "rev-vdW-DF2": [2.64, 2.64, -8.8, -4.0, -0.7], "r²SCAN+rVV10": [3.05, 3.05, -13.1, -7.6, -3.7], "optB88-vdW": [2.81, 2.81, -10.5, -5.5, -1.9], "RPBE": [0.37, 0.37, 13.0, 13.1, 13.1], "log10_prefactor": 19.2}], "SiH4*": [{"step": "SiH4* → SiH3* + H*", "values": "as above"}, {"step": "SiH4* → SiH4(g)", "rev-vdW-DF2": [1.7, 1.7, -2.0, 1.0, 3.2], "r²SCAN+rVV10": [2.01, 2.01, -5.3, -1.7, 0.8], "optB88-vdW": [1.55, 1.55, -0.4, 2.4, 4.3], "RPBE": [1.1, 1.1, 4.4, 6.3, 7.6], "log10_prefactor": 16.0}], "dmap*": [{"step": "dmap* → CH3N(CH2)CH2CH(CH3)O* + H*", "rev-vdW-DF2": [0.41, 1.04, 3.4, 5.1, 6.2], "r²SCAN+rVV10": [0.38, 1.0, 3.7, 5.3, 6.5], "optB88-vdW": [0.51, 1.12, 2.5, 4.3, 5.6], "RPBE": [0.53, 1.17, 1.9, 3.9, 5.2], "bonds_at_the_saddle": "C–H 1.73 Å", "log10_prefactor": 14.2}, {"step": "dmap* → CH3N(CH3)CH2C(CH3)O* + H*", "values": "as above"}]}, "the_precursor_alone": {"about": "One dose and purge of the precursor on the clean face at 400 °C, in rev-vdW-DF2's simulation.", "gases_given_off_less_taken_up_per_nm2": {"H2(g)": 21, "CH3N(CH3)CH2C(CH3)O(g)": 8.1, "Ni(dmap)2(g)": -6.2, "HCN(g)": 4.2, "CO(g)": 1.9, "CH4(g)": 0.66, "C2H2(g)": 0.27}, "left_on_each_nm2": {"CHCHC*": 4.5, "Ni*": 2.5, "O*": 2.2, "SiOCH(CH2N(CH3)2)(CH3)*": 0.23}, "one_of_its_routes": "Ni(dmap)2(g) → Ni* + 2 CH3N(CH3)CH2C(CH3)O(g) + H2(g)", "steps": [{"step": "Ni(dmap)2(g) → Ni(dmap)2*", "values": "as above"}, {"step": "Ni(dmap)2* → Ni(dmap)* + dmap*", "values": "as above"}, {"step": "Ni(dmap)* → Ni(CH3N(CH3)CH2C(CH3)O)* + H*", "values": "as above"}, {"step": "Ni(CH3N(CH3)CH2C(CH3)O)* → Ni* + CH3N(CH3)CH2C(CH3)O*", "values": "as above"}, {"step": "dmap* → CH3N(CH3)CH2C(CH3)O* + H*", "values": "as above"}, {"step": "CH3N(CH3)CH2C(CH3)O* → CH3N(CH3)CH2C(CH3)O(g)", "times": "2", "values": "as above"}, {"step": "2 H* → H2*", "values": "as above"}, {"step": "H2* → H2(g)", "values": "as above"}]}, "by_thermodynamics": {"about": "Each reactant's most favourable overall reaction by itself or with the film, whatever its rate, among the calculated solids and this network's gases, by rev-vdW-DF2's free energy at 300 °C.", "Ni(dmap)2": {"reaction": "179/14 Ni2Si(s) + Ni(dmap)2(g) → 6/7 Ni31Si12(s) + 1/2 Si3N4(s) + SiO2(s) + 4 C(s) + 6 CH4(g)", "electronic energy, and free energy at 200, 300 and 400 °C with each gas at 1 bar, in eV": {"rev-vdW-DF2": [-9.28, -13.01, -13.67, -14.32], "r²SCAN+rVV10": [-9.88, -13.6, -14.26, -14.91], "optB88-vdW": [-10.15, -13.87, -14.53, -15.18], "RPBE": [-9.22, -12.95, -13.61, -14.25]}, "agreement": "The functionals agree on the sign at 300 °C, where they differ by up to 0.92 eV, or 7% of its mean size."}, "SiH4": {"reaction": "Ni2Si(s) + SiH4(g) → 2 NiSi(s) + 2 H2(g)", "electronic energy, and free energy at 200, 300 and 400 °C with each gas at 1 bar, in eV": {"rev-vdW-DF2": [-0.6, -1.09, -1.18, -1.27], "r²SCAN+rVV10": [-0.51, -1.0, -1.09, -1.19], "optB88-vdW": [-0.48, -0.97, -1.06, -1.16], "RPBE": [-0.32, -0.81, -0.9, -0.99]}, "agreement": "The functionals agree on the sign at 300 °C, where they differ by up to 0.28 eV, or 26% of its mean size."}}, "decomposition_in_the_gas": {"method": "Single points in Gaussian bases in our DFT code, on PBE0-D3(BJ) structures, for the single steps that a search with the learned potential OrbMol-v2 found likeliest. Saddles have transition-state theory's rates, and bonds that break without one a ceiling, from rejoining at every collision. The rates are for 10 Pa of the vapour in 100 Pa of N2, and are forward ones alone, so less is lost where the products rejoin. Surfaces, chains and routes of several steps aren't counted, and can be far faster. Against 5 measured rates of silanes' and aluminium alkyls' eliminations at high pressure, the rates were off by a mean factor of 18.1 in ωB97M-V, 19.8 in PBE0-D3(BJ) and 86.0 in r²SCAN-D4. As free-energy barriers, in ωB97M-V, 8 differences between them of over 0.2 eV (0.68 on average) were 29% off, and 100% had the right sign. So ωB97M-V missed our pass mark (tenfold, with differences under 50% off and 85% right in sign). No transition metal's rate was checked, nor the slowing at low pressure. These rates aren't in the simulation.", "Ni(dmap)2": {"fastest_at_400_°C": "Ni(dmap)2 → NiH(dmap) + CH3N(CH3)CH2C(CH3)O", "doubts": ["Some of these results are doubtful; see the notes after them."], "log10 of the calculated channels' forward rate per second at 200, 300 and 400 °C": {"ωB97M-V": [-4.7, -1.4, 0.9], "PBE0-D3(BJ)": [-3.3, -0.3, 1.9], "r²SCAN-D4": [-3.3, 0.2, 2.5], "ωB97M(2)": [-8.7, -3.2, 0.1], "CCSD(T)": [-6.8, -1.6, 0.8]}, "notes_on_the_results": {"doubts": ["The total lacks Ni(dmap)2 → Ni(dmap)(CH3) + CH3N(CH3)CH2CHO, which has no rate but may be faster.", "The fastest channel, Ni(dmap)2 → NiH(dmap) + CH3N(CH3)CH2C(CH3)O, needs a change of spin, so its real rate may be lower by many powers of ten.", "ωB97M-V's energy of Ni(dmap)2 → NiH(dmap) + CH3N(CH3)CH2C(CH3)O is 44 kJ/mol below CCSD(T)'s 293 (both electronic), so the main value is unsure.", "The energy of Ni(dmap)2 → NiH(dmap) + CH3N(CH3)CH2C(CH3)O by ωB97M(2) lies 49 kJ/mol outside the other functionals' 243 to 262 (all electronic). Either side may be wrong."]}}, "SiH4": {"fastest_at_400_°C": "SiH4 → SiH2 + H2", "doubts": ["This molecule is one of the check's. At 837 °C and high pressure, ωB97M-V's rate for single molecules is 7.4 times too slow."], "log10 of the calculated channels' forward rate per second at 200, 300 and 400 °C": {"ωB97M-V": [-13.9, -9.4, -6.3], "PBE0-D3(BJ)": [-14.8, -10.2, -6.9], "r²SCAN-D4": [-15.2, -10.5, -7.2], "ωB97M(2)": [-14.9, -10.2, -7.0], "CCSD(T)": [-14.4, -9.8, -6.7]}}}}, "simulated_growth": {"about": "Simulated every 25 °C. Growth is the metal's atoms a nm² in the last cycle, and counts from 0.15. It's unlimited, as in chemical vapour deposition, if it's over 30 or if a dose of the precursor by itself still deposits over a quarter as much after 200 to 1,900 s of it, on the shared steps, which lack any traps or routes that this cycle's add. That deposit may then still be changing, by tenfold or more. What one reactant deposits otherwise is named at about that share, and etching is a net loss of the metal. Such rates assume an endless supply of gas. Self-limited growth needn't be saturated, since the cycle may clear the residues that stop a reactant by itself. A window is where growth is self-limited, the metal's share of the deposit is within 9 at.% of the film's, the precursor doesn't go on depositing with its residues, and no foreign solid is named. One is named only if it's favoured at the end of every dose (in unlimited growth, of the precursor's), among the elements and the incomplete set of compounds, nearly all binary, that were calculated. The face also has to hold over one atom a nm² of each of its foreign elements, even if only in whole ligands, so a solid may be favoured within a window too. Of several, the one that gains most for each of its atoms is named, though another may be more stable. Wherever growth passed those tests as self-limited, up to five cycles were also run with the precursor's dose 100 times as long, and likewise with that of any co-reactant with Al or Zn. The precursor's part of a deposit is its metal, and that co-reactant's is all the rest. Unless that part was then under 4.5 atoms a nm², or under 7.5 times the usual growth, whole runs followed with the dose 10 and 100 times as long, and one that swings gives its mean. A rise from one length to the next is steep if each usual dose's length adds over 0.15 atoms a nm², and over a quarter of the usual growth. Growth doesn't count as self-limited where that part passes 45 atoms a nm² (80 for the precursor on a metal, with a co-reactant of Si or B, or with one of Al or Zn where the precursor alone deposits under 0.15) with or after a steep rise, even if it then levels off. Where the hundredfold dose gave under 45, but over 13.5 and over 22.5 times the usual growth, a dose 1,000 times as long was run too, which counts only if its own rise is steep. All those runs start from the clean face, which a longer dose can poison sooner, so a rise can be missed. The amounts are given up to 400 °C, and not for the further runs. All four functionals put every checked deposition from a halide, a carbonyl or RuO4 too far uphill, by about half of its enthalpy's mean size, so a lack of growth, or etching, may be false even where they agree.", "doubt": "Any metal from the precursor by itself grows at this compound face's rates, though it would soon cover the face, so such growth may be false. The precursor's carbon has no sink in the model's main runs, so any that stays shuts the face, and limits the growth by assumption. A lack of deposition by the precursor alone, or a window's upper end, is therefore no sign that it's stable. In the other limit, if its carbon can also become graphite with no barrier, which may be too easy, the precursor alone first goes on depositing at 425 °C in rev-vdW-DF2. Only bare C atoms and chains become graphite, so any other fragments can jam the face, and delay that by over 100 K. Near or below the simulated amounts of Si*, DFT's layers rebuild the face or react, so their saturation is unsure, and a real face may go on reacting.", "rev-vdW-DF2": {"outcomes": {"50 to 375 °C": "no growth of Ni2Si, with solid SiO2 favoured", "400 to 450 °C": "self-limited growth, off the film's composition, with solid C favoured", "475 to 500 °C": "unlimited growth, off the film's composition, with solid SiO2 favoured", "525 to 625 °C": "unlimited growth, off the film's composition, with solid C favoured", "650 °C": "unlimited growth, off the film's composition, with solid C favoured; the precursor by itself deposits more if its residues can form Ni3C (which is unstable to its elements at 300 °C, and so stands for an impure film)"}, "°C": [100, 150, 200, 250, 300, 350, 400], "Ni in a cycle": [0, 0.022, 0, 0, 0, 0.013, 1.2], "Si in a cycle": [0, 0.044, 0.0057, 0, 0, 2.3], "Ni from the precursor alone, with no sink for its carbon": [0, 0, 0, 0, 0], "Ni from the precursor alone, if its residues can form solids, and its carbon graphite, with no barrier": [0, 0, 0.027, 0, 0, 0, 0.051], "still_changing_in_the_last_cycle": "175 to 200 °C", "C left in broken ligands by its first dose": [15, 13, 12, 15, 15, 14], "at_375_°C_where_the_cycles_give_no_growth": {"most_limiting_step": "CHCHC* → CHC* + CH*, in the dose and purge of SiH4. Its barrier on the bare face is 1.95 eV. Made ten times faster both ways, it raises the growth a few cycles later from 0.05 to 0.56, the most of 32 tried that pile up no residue. Over the last 20 of 200 more cycles the mean growth is 0.56 with that haste, and 0.052 without."}}, "r²SCAN+rVV10": {"outcomes": {"50 to 375 °C": "no growth of Ni2Si, with solid SiO2 favoured", "400 °C": "no growth of Ni2Si, with solid C favoured", "425 °C": "no growth of Ni2Si, with solid SiC favoured", "450 °C": "self-limited growth, off the film's composition, with solid C favoured", "475 °C": "unlimited growth, off the film's composition, with solid C favoured", "500 °C": "unlimited growth, off the film's composition, with solid C favoured; the precursor by itself deposits more if its residues can form Ni3C (which is unstable to its elements at 300 °C, and so stands for an impure film)", "525 to 550 °C": "unlimited growth, off the film's composition, with solid C favoured", "575 to 650 °C": "unlimited growth, off the film's composition, with solid C favoured; the precursor by itself deposits more if its residues can form Ni3C (which is unstable to its elements at 300 °C, and so stands for an impure film)"}, "°C": [100, 150, 200, 250, 300, 350, 400], "Ni in a cycle": [0, 0.0058, 0, 0, 0, 0], "Si in a cycle": [0, 0.011, 0, 0, 0, 0, 0.052], "Ni from the precursor alone, with no sink for its carbon": [0, 0, 0, 0, 0, 0, 0], "Ni from the precursor alone, if its residues can form solids, and its carbon graphite, with no barrier": [0, 0.015, 0.015, 0.012, 0.013, 0.014, 0.021], "still_changing_in_the_last_cycle": "150 and 400 °C", "earlier_cycles_that_did_grow_where_the_last_doesn't,_if_ten_or_more": {"400 °C": 20}, "C left in broken ligands by its first dose": [14, 14, 13, 14, 14, 14], "at_400_°C_where_the_cycles_give_no_growth": {"left_on_each_nm2": {"CHCHC*": 5.4, "C2*": 0.083}, "most_limiting_step": "dmap* → CH3N(CH3)CH2C(CH3)O* + H*, in the dose and purge of Ni(dmap)2. Its barrier on the bare face is 1.14 eV. Made ten times faster both ways, it raises the growth a few cycles later from 0.016 to 0.095, the most of 30 tried that pile up no residue. Over the last 20 of 200 more cycles the mean growth is 0.07 with that haste, and 0.012 without."}}, "optB88-vdW": {"outcomes": {"50 to 375 °C": "no growth of Ni2Si, with solid SiO2 favoured", "400 to 450 °C": "self-limited growth, off the film's composition, with solid C favoured", "475 to 500 °C": "unlimited growth, off the film's composition, with solid SiO2 favoured", "525 to 650 °C": "unlimited growth, off the film's composition, with solid C favoured"}, "°C": [100, 150, 200, 250, 300, 350, 400], "Ni in a cycle": [0, 0.01, 0.013, 0, 0, 0.008, 2.4], "Si in a cycle": [0, 0.02, 0, 0, 0.016, 4.8], "Ni from the precursor alone, with no sink for its carbon": [0, 0, 0.027, 0, 0, 0, 0.058], "Ni from the precursor alone, if its residues can form solids, and its carbon graphite, with no barrier": [0, 0, 0.029, 0, 0, 0, 0.048], "still_changing_in_the_last_cycle": "50 and 150 to 200 °C", "C left in broken ligands by its first dose": [15, 14, 11, 14, 15, 15], "at_375_°C_where_the_cycles_give_no_growth": {"left_on_each_nm2": {"CHCHC*": 4.3, "O*": 2.5, "C2*": 0.11}, "most_limiting_step": "dmap* → CH3N(CH3)CH2C(CH3)O* + H*, in the dose and purge of Ni(dmap)2. Its barrier on the bare face is 1.17 eV. Made ten times faster both ways, it raises the growth a few cycles later from 0.039 to 0.29, the most of 29 tried that pile up no residue. Over the last 20 of 200 more cycles the mean growth is 0.27 with that haste, and 0.041 without."}}, "RPBE": {"outcomes": {"50 to 75 °C": "no growth of Ni2Si", "100 to 650 °C": "no growth of Ni2Si, with solid C favoured"}, "°C": [100, 150, 200, 250, 300, 350, 400], "Ni in a cycle": [0, 0, 0, 0.0065, 0.01, 0, 0], "Si in a cycle": [0.0078, 0.0072, 0.0092, 0.013, 0.02, 0.0078, 0], "Ni from the precursor alone, with no sink for its carbon": [0, 0, 0, 0, 0.0057, 0, 0], "Ni from the precursor alone, if its residues can form solids, and its carbon graphite, with no barrier": [0, 0, 0, 0, 0, 0.0092, 0], "still_changing_in_the_last_cycle": "300 to 425 °C", "C left in broken ligands by its first dose": [0.0094, 0.024, 0.034, 0.042, 0.054, 0.065, 0.071], "at_400_°C_where_the_cycles_give_no_growth": {"left_on_each_nm2": {"Si*": 15, "C2*": 0.99}, "most_limiting_step": "Ni(dmap)2* → Ni(dmap)* + dmap*, in the dose and purge of Ni(dmap)2. Its barrier on the bare face is 0.52 eV. Made ten times faster both ways, it raises the growth a few cycles later from 0.0017 to 0.0092, the most of 27 tried that pile up no residue. Over the last 20 of 200 more cycles the mean growth is 0.0047 with that haste, and 0.00084 without."}}, "rev-vdW-DF2, if every adsorbate crowds every other": {"50 to 125 °C": "no growth of Ni2Si", "150 to 225 °C": "no growth of Ni2Si, with solid SiO2 favoured", "250 to 375 °C": "no growth of Ni2Si", "400 °C": "no growth of Ni2Si, with solid C favoured", "425 °C": "no growth of Ni2Si, with solid C favoured; the precursor by itself deposits more if its residues can form Ni3C (which is unstable to its elements at 300 °C, and so stands for an impure film)", "450 °C": "no growth of Ni2Si, with solid C favoured", "475 °C": "no growth of Ni2Si; the precursor by itself deposits more if its residues can form Ni3C (which is unstable to its elements at 300 °C, and so stands for an impure film)", "500 to 525 °C": "no growth of Ni2Si", "550 to 600 °C": "no growth of Ni2Si; the precursor by itself deposits more if its residues can form Ni3C (which is unstable to its elements at 300 °C, and so stands for an impure film)", "625 to 650 °C": "no growth of Ni2Si"}}, "one_simulated_cycle": {"about": "Cycle 49 of rev-vdW-DF2's simulation at 400 °C, on each nm². Only the largest amounts are given.", "doses": [{"dose": "Ni(dmap)2", "gases_given_off_less_taken_up": {"H2(g)": 2.3, "CH3N(CH3)CH2C(CH3)O(g)": 1.9, "Ni(dmap)2(g)": -1.2, "HCN(g)": 0.46, "C2H2(g)": 0.45, "CO(g)": 0.19, "CH2CO(g)": 0.0065}, "left_after_its_purge": {"Si*": 14, "CHCHC*": 4.9, "C2*": 0.66, "O*": 0.25}, "change_in_solids": {"NiSi(s)": 0.65, "NiSi2(s)": 0.5}}, {"dose": "SiH4", "gases_given_off_less_taken_up": {"H2(g)": 5.1, "SiH4(g)": -2.3, "CO(g)": 0.25, "C2H2(g)": 0.21, "C2H4(g)": 0.013}, "left_after_its_purge": {"Si*": 16, "CHCHC*": 4.2, "C2*": 1.3}, "change_in_solids": {"NiSi2(s)": 0.67, "NiSi(s)": -0.65}}]}, "simulated_window_up_to_400_°C": {"rev-vdW-DF2": "none", "r²SCAN+rVV10": "none", "optB88-vdW": "none", "RPBE": "none", "agreement": "No functional has one.", "rev-vdW-DF2, if every adsorbate crowds every other": "none", "self-limited growth, without the window's other conditions": {"rev-vdW-DF2": "400 °C", "r²SCAN+rVV10": "none", "optB88-vdW": "400 °C", "RPBE": "none"}}}